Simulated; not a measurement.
{"formula": "Li2SmHoTe4", "space_group": "P2/m", "property": "band gap", "method": {"name": "HSE06, without phonons or spin–orbit coupling, but for the values that name the coupling", "program": "our DFT code", "known_error": "In our tests on six semiconductors with 4f electrons in the core, HSE06's gap was narrower than the measured one, mostly an edge of absorption, by 0.35 eV on average and by up to 0.6."}, "notes": ["Real 4f levels can lie within the gap, and absorb light below it.", "Coordinates of k are in the reciprocal axes of the conventional cell.", "The remaining notes are on the crystal's structure and ground state.", "Sm and Ho are calculated as trivalent, with their 4f electrons held in the core, so those moments and levels are left out. Their PAW files are pslibrary's, regenerated with an added f projector that was set by agreement with VASP.", "Sm's empty 4f level may really lie below the conduction band, and narrow the gap.", "The ground state's values with spin–orbit coupling are our DFT code's without it, plus the changes that VASP finds in r²SCAN, since our DFT code can't add it with our PAW files that hold 4f electrons in the core."], "caution": "The crystal's structure or ground state is in some doubt; see the notes after the results.", "structure": {"cell": {"a": 7.454, "b": 4.343, "c": 7.526, "beta": 109.64}, "sites": [["Li", "1a", 0, 0, 0], ["Li", "1f", 0, 0.5, 0.5], ["Sm", "1e", 0.5, 0.5, 0], ["Ho", "1g", 0.5, 0, 0.5], ["Te", "2m", 0.242, 0, 0.742], ["Te", "2n", 0.2449, 0.5, 0.2535]], "relaxed_in": "r²SCAN+rVV10", "starting_structure": "a calculated one from the Alexandria database"}, "values": {"band_gap_eV": 1.45, "gap_type": "direct", "valence_top_at": "Γ", "conduction_bottom_at": "Γ", "least_direct_gap_eV": 1.45, "band_gap_with_spin_orbit_eV": 1.17, "least_direct_gap_with_spin_orbit_eV": 1.17}, "ground_state": {"method": "r²SCAN+rVV10", "program": "our DFT code", "energy_above_hull_meV_per_atom": 2, "band_gap_eV": 1.14, "band_gap_with_spin_orbit_eV": 0.86, "magnetic_order_without_4f_moments": "none"}, "notes_on_the_results": {"notes": ["The conduction bands are as low at the zone-boundary point k = (0.5, 0.5, −0.5), to within 0.01 eV.", "The gap with spin–orbit coupling is HSE06's, less the 0.28 eV that the coupling takes from the gap in VASP's r²SCAN on this structure. That is only an estimate, and may be too wide, since VASP's band edges weren't searched for. The least direct gap with it is estimated in the same way. The coupling can't be added in our DFT code, since our PAW files with 4f electrons in the core are only scalar-relativistic.", "The remaining notes are on the crystal's structure and ground state.", "The ground state's band edges weren't searched for again with spin–orbit coupling, so its gap with that may be too wide."]}, "run_times": {"this_property": ["Our DFT code, HSE06 single point with band energies (8 atoms, 72 k-points, bands at 1 k-point): 2.2 min on 16 vCPUs (Intel Xeon)."]}}